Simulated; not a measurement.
{"film": "ZrSi2", "face": "ZrSi₂(021)", "precursor": "Zr(N(CH3)2)3Cp", "co_reactants": ["SiH3CH3"], "abbreviations": {"CpH": "cyclopentadiene, C5H6", "Cp": "cyclopentadienyl, C5H5"}, "about": "A calculated cycle of thermal atomic layer deposition (ALD), in growth on one face of the film itself, so it says nothing of nucleation on another material. Its values are calculated, and use a measurement only where they say so. The precursor and the process may never have been tried, and volatility wasn't calculated. * marks an adsorbed species, (g) a gas and (s) a solid. Formulas show which atoms are joined, and no multiple bonds.", "caveat": "In rev-vdW-DF2's tests of this slab with Cl, CO and an adatom, a finer k-mesh than the energies' moved an energy of adsorption by up to 0.02 eV (1.3%), a wider cell (where the site was the same) by 0.03 eV (2.3%), and more held layers by 0.10 eV (7.1%), where the percentages are of those energies' mean size. By rev-vdW-DF2's static energies this ending would take up more Si even at the film's Si-poor limit, so a lone fragment here binds to a face that would probably be partly covered.", "series": ["Thermal ALD on ZrSi₂(021) with SiH3CH3, in which the metal's precursor changes", "Thermal ALD on ZrSi₂(021) from Zr(N(CH3)2)3Cp, in which the co-reactant changes", "Thermal ALD from Zr(N(CH3)2)3Cp and SiH3CH3, in which the film or its face changes"], "conditions": "Zr(N(CH3)2)3Cp at 10 Pa for 2 s, then SiH3CH3 at 100 Pa for 10 s, each followed by 5 s in vacuum.", "method": {"slab": "The slab was cut from the crystal at rev-vdW-DF2's lattice (a = 3.698, b = 14.789, c = 3.674 Å), and is 8.9 Å thick, with its lowest 56% of atoms held and Si outermost. In rev-vdW-DF2 it had the lowest surface energy, by only 2.8%, of 36 endings of 9 low-index faces that aren't polar, each in its smallest cell, at chemical potentials midway between those of the film's equilibria with its two neighbouring solids.", "dft": "Plane-wave PAW DFT in our DFT code. Each adsorbed fragment and each step was calculated alone on a slab about 11 to 14 Å wide. Learned potentials proposed poses and paths, and rev-vdW-DF2 gave the structures and the adsorbates' harmonic vibrations. r²SCAN+rVV10, optB88-vdW and RPBE are single points on those. optB88-vdW is close kin to rev-vdW-DF2, so their agreement shows little. RPBE has no dispersion, and can leave a molecule unbound on those structures, which acts as a false barrier to its landing, so its kinetics means little for bulky precursors.", "network": "The steps were listed by rule: the loss of each ligand, the scissions of small fragments, chosen transfers of H and of ligands, and the ways to volatile products. A step outside that list may be faster. A metal complex or silane that any of our cycles doses is taken only in the pose in which it lands, even where a step makes it on the face. Some have a form that is lower by 0.2 to about 2 eV, so such a step can be far too slow. A larger ligand breaks down only by the one or two routes that a rough search with the learned potential PET-MAD found easiest, and takes H in one order. That choice matters: for one Ru precursor, adding other cycles' carbon fragments cut the growth 7 to 600 times, and the precursor's own deposition thousands of times.", "rates": "Harmonic transition-state theory, on the adsorbates' own modes less a saddle's lowest, with those under 50 cm⁻¹ raised to that, and ideal gases with their full entropy. There's no tunnelling, and equivalent paths count once. Diffusion and a molecule's landing in its adsorbed state are assumed to have no barrier. An atom joins or leaves a solid, with no barrier, as a bare adatom. On a flat face a lone one usually lies well above the solid, so the last ligand may leave more easily at a real step or island. A metal atom can also do so with one of the face's O, as at a kink, and in a further run with one halogen. Either can give etching, which may or may not be real. Where DFT's layers of a compound film's own elements, or of Al or Zn, gather into islands, atoms also pass straight between those and the solids, which can speed etching as well as growth, though a step's values are a lone adatom's. Other atoms first have to leave theirs.", "simulation": "Our own mean-field rate equations, with 15 sites a nm² and nothing fitted to measurements, ran from the clean face for up to 100 cycles. Residues can go on building up for thousands, so even a growth that isn't marked as still changing may later fall, or stop. By-products never return, one with a metal, Si or B but no C or H leaves no faster than its vapour pressure in that functional allows (where it isn't also a reactant, and the calculated solids and 100 Pa of O2 can make it up; RPBE's is often many powers of ten above the others', and can give false etching), and the face keeps its structure. In a cycle, residues stay on top and block the face, and a solid that their chemical potentials favour is only noted. The precursor was also run by itself, on the steps that all its cycles on this face share, and once more with its metal's carbides, nitrides, oxides and phosphides free to grow and one atomic layer of the film within reach. Any carbon of its own can also become graphite, with no barrier, in a third such run, and in no other. In those three its own O, and its N except on a nitride, are crowded as its other fragments are. No other solid has a surface of its own, so the model can miss the growth of an oxide that ends a real window. The cycles ended sooner only where they repeated exactly, or were very slow to integrate. Any others are marked as still changing if their deposit varied by over 5% plus 0.005 atoms a nm² in the last 30, unless they swing. A swing's mean can depend on the time steps. The metal and each calculated compound of the film's two elements can grow, with no barrier to nucleation or to mixing, though a bare metal atom reaches a compound only through its pure solid, and one atomic layer of the earlier film can react in each cycle, or in the whole of a reactant's run by itself. Many windows rest on that depth. Si or B that nothing takes up stays adsorbed, so its dose limits itself by assumption. Bare foreign adatoms that are under 1e-20 a site name no solid, unless the face also holds islands of them, or bare carbon chains.", "crowding": "A fragment's binding weakens as in DFT's layers of it, or of one with the same two or more atoms other than H, and steeply beyond the densest, which a small cell can make too sharp for a large ligand. Any other, and NH3, is raised by the layer's spreading pressure times its van der Waals footprint, and if it's volatile by at most its binding. Any attraction in DFT's layers is left out, unless single atoms gather into islands. A gas with a calculated vapour pressure counts as volatile above 1e-4 Pa, a sharp switch that can itself start or stop the growth. Only this cycle's own layers lend their curves, so another cycle on this face may crowd the same fragment differently. A molecule that may lie on top of the layer takes almost no room, so one that evaporates slowly can pile up past a layer. A metal complex's saddle is raised as its reactants are, and any other by the mean of its two sides. There are no hydrogen bonds between unlike species, so NH3 and H2O are hindered too much. In 5678 of our rev-vdW-DF2 calculations of a fragment or a saddle in a layer of another, made after this rule was chosen, the mean rise was 0.52 eV, and 0.80 eV by this rule, whose mean error was 0.50 eV (77% of the rises' mean size). 40% of those layers were of O, CO, Cl or F, and 75% on pure metals. A full layer can jam, since a step's products need their whole size in it, which can give a false lack of growth. Growth can be very sensitive to those sizes: making one residue 7% smaller cut one cycle's a hundredfold, and giving fragments that differ only in H their own sizes, in place of one, moved some onsets by over 200 K, in several functionals alike. The model also assumes that H crowds only H, that bare metal atoms crowd only each other, that a co-reactant's own O, N, halogen, Si, B, Al or Zn species crowd only each other (but for O beside a halide or oxide precursor), and that all the rest crowd each other. In DFT's layers those groups do crowd each other. The assumption stands in for a real layer's defects and for reactions on top of it, so the groups' amounts can add up to more than a real face holds. One further run has a single group. Where a layer was calculated in two cells, and its lone fragment binds more strongly in the wider one than in the narrower, that gain is left out, as is any smaller repulsion."}, "checks_against_measurements": ["This model missed our pass mark against published processes (70% of each outcome right, and temperatures within 50 K, better than guessing their median and 75% in order). So did an earlier version, whose cases guided its changes. It ran at its own doses, on flat faces, and is fitted to no case, but wasn't built blind to any. Growth counted, self-limited or not, at any temperature that the paper tried, unless one foreign solid stayed favoured. The figures are rev-vdW-DF2's. Its new cases are too few for a pass. Of 6 processes that grew the metal, it grew it in 3, but all of those are just old cases with one more dose. In 6 that grew an oxide or a nitride, it grew no metal, but nothing else either. For 7 precursors, its temperatures of decomposition were a mean 219 K from the published ones (42% of the absolute temperature; +162 K with its sign), or 120 K (23%; +40 K) if their carbon can become graphite, against 85 K for guessing their median. Many of the published ones are only upper bounds, and one is disputed. On the old cases, which are no test of the changes, it grew the metal in 19 of the 24 that did (RPBE in 4, and rev-vdW-DF2 in 2 if every adsorbate crowds every other), and wrongly in 3 of the 11 that didn't. It was off by 78 K (16%; +58 K) in 18 lowest reported temperatures of growth, against 47 K for guessing, and by 267 K (50%; +255 K) in 8 of decomposition, or 126 K (24%; +37 K) with graphite, against 86 K. Temperatures outside 50 to 650 °C count as those ends, and without graphite 9 of the 15 precursors didn't decompose below 650 °C. Most of the processes that grew the metal burn the ligands of Ru, Rh or Ir, and none confirms the model's growth from a chloride, or of a silicide or an aluminide.", "The model also missed our pass mark on published processes for Co, Cu, Ni, Pt, W and four nitrides, with no silicide or aluminide among them. They were listed beforehand, but the model was then changed after runs on closely related cycles, and a few weren't calculated. In rev-vdW-DF2 it grew the metal in 13 of 15 that did (7 if every adsorbate crowds every other, and 4 in RPBE), though two of those were only a Cu precursor's own decomposition. The count stayed at 13 until more of nitrogen's steps were added, which made it 14, but that came after these results had been seen, so the gain is no test. It grew the metal in just 2 of 12 more that had been set aside as poorer tests. It grew a conducting nitride in 2 of 10 that did, and only from 450 °C. Of 28 that gave an oxide, another nitride or nothing, it wrongly grew the conductor in 11 (4 with that crowding), and nothing in 14. With O₂ or O₃ as the only co-reactant, all 12 processes of Co, Cu, Ni and W really gave oxides, but it gave the metal in 7. It was off by a mean 122 K (23% of the absolute temperature; +89 K with its sign) in 11 lowest reported temperatures of growth, most of all on the nitrides, against 79 K for guessing their median. In 11 temperatures of decomposition, many only bounds and none on Cu or Ni, it was off by 264 K (51%; +264 K), or 135 K (26%; +84 K) with graphite, against 66 K. Those figures count as 650 °C the 2 that didn't grow below that, and the 7 that didn't decompose (1 with graphite).", "Against the tabulated enthalpies of 26 whole reactions of 12 precursors (halides, carbonyls and RuO₄), for each molecule of precursor, the mean absolute error was 1.57 eV (47% of the mean size) in rev-vdW-DF2, 1.59 (47%) in r²SCAN+rVV10, 1.94 (57%) in optB88-vdW and 1.76 (52%) in RPBE. Every one was too far uphill in every method, so the methods' spread doesn't show this error. VASP repeated three of them in all but RPBE, and was a further 0.05 to 0.36 eV uphill (2% to 13% of the error). In rev-vdW-DF2, 93 differences between them of over 0.3 eV (5.1 on average) were 15% off, and 95% had the right sign. So rev-vdW-DF2 missed our pass mark (0.5 eV and 15%). For 3 that burn two precursors' ligands, the mean absolute error was 5.53 eV (8.9% of the mean size) in rev-vdW-DF2, 4.46 (7.1%) in r²SCAN+rVV10, 5.67 (9.1%) in optB88-vdW and 4.88 (7.8%) in RPBE. So rev-vdW-DF2 missed our pass mark (the same).", "Against 15 barriers of small molecules on Ru, Rh, Ir and NiAl, derived from measurements (three are those of functionals that match molecular beams, one of them RPBE), the mean absolute error was 0.41 eV (46% of the mean size) in rev-vdW-DF2, 0.50 (55%) in r²SCAN+rVV10, 0.35 (39%) in optB88-vdW and 0.16 (18%) in RPBE. On average rev-vdW-DF2 put the 7 from the gas 0.56 eV (77%) too low, the 5 splittings on the surface 0.29 eV (31%) too low and the 3 recombinations 0.28 eV (22%) too high. In rev-vdW-DF2, 29 differences between them of over 0.2 eV (0.87 on average) were 58% off, and 86% had the right sign. So rev-vdW-DF2 missed our pass mark (0.2 eV and 25%, with differences under 50% off and 85% right in sign). RPBE met it. Trends between faces are barely tested. No measured case had a halogen, a precursor or a large ligand, or was on Mo or a silicide.", "Against 9 binding energies of H, O and small molecules on Ru, Rh and Ir, derived from measurements, the mean absolute error was 0.33 eV (29% of the mean size) in rev-vdW-DF2, 0.49 (43%) in r²SCAN+rVV10, 0.33 (29%) in optB88-vdW and 0.29 (25%) in RPBE. In rev-vdW-DF2, all of them were too strong. RPBE's error is mostly that of NH₃ and two alkanes, which it binds too weakly or not at all. In rev-vdW-DF2, 7 differences between them of over 0.2 eV (0.61 on average) were 25% off, and 100% had the right sign. So rev-vdW-DF2 missed our pass mark (0.2 eV and 25%, with differences under 50% off and 85% right in sign). Trends between faces are barely tested. No measured case had a halogen, a precursor or a large ligand, or was on Mo or a compound."], "this_network": {"fragments": 95, "steps": {"with a saddle": 138, "with no saddle on their lowest proposed path": 1, "with an estimated top": 4}, "layers": 18}, "how_steps_are_given": "Each functional's list is the reaction energy and the barrier (electronic, in eV), and log10 of the rate constant per second at 200, 300 and 400 °C. All are for the bare face, and count from reactants that lie apart, so crowding changes them. A rate is the constant times each reactant's coverage, and a landing's is for one site at its dose's pressure. The bonds and the prefactor are rev-vdW-DF2's, and the prefactor goes with the electronic barrier at 300 °C. The lists of fastest steps rank only scissions, chosen transfers and desorption, and not additions or most other reverse steps, which may be faster.", "cycle": {"simulation": "rev-vdW-DF2's at 400 °C", "outcome": "no growth of ZrSi2, with solid C favoured", "route": "A closed route for one unit of film, which doesn't run at any useful rate. It's pieced together from the commonest steps in any of that simulation's cycles, with a preference for taking up a co-reactant and for ordinary by-products.", "net": {"reaction": "Zr(N(CH3)2)3Cp(g) + 2 SiH3CH3(g) → ZrSi2(s) + 3 CH3NCH2(g) + 7/2 C2H4(g) + 3 H2(g)", "electronic energy, and free energy at 200, 300 and 400 °C with each gas at 1 bar, in eV": {"rev-vdW-DF2": [5.49, 0.71, -0.19, -1.09], "r²SCAN+rVV10": [6.26, 1.48, 0.59, -0.31], "optB88-vdW": [5.82, 1.04, 0.15, -0.75], "RPBE": [4.49, -0.29, -1.18, -2.08]}, "agreement": "The functionals disagree on the sign at 300 °C, where they differ by up to 1.77 eV, or 336% of its mean size."}, "doses": [{"dose": "Zr(N(CH3)2)3Cp", "sum": "Zr(N(CH3)2)3Cp(g) → Zr(cyclo[CCHCHCHCH])* + 3 CH3NCH2(g) + 2 H2(g)", "steps": [{"step": "Zr(N(CH3)2)3Cp(g) → Zr(N(CH3)2)3(Cp)*", "rev-vdW-DF2": [-1.37, 0.0, 3.7, 3.6, 3.6], "r²SCAN+rVV10": [-1.52, 0.0, 3.7, 3.6, 3.6], "optB88-vdW": [-1.5, 0.0, 3.7, 3.6, 3.6], "RPBE": [0.45, 0.45, -9.8, -8.7, -7.9]}, {"step": "Zr(N(CH3)2)3(Cp)* → Zr(N(CH3)2)2(Cp)* + N(CH3)2*", "rev-vdW-DF2": [-2.08, 0.38, 8.2, 8.9, 9.4], "r²SCAN+rVV10": [-2.11, 0.39, 8.0, 8.8, 9.3], "optB88-vdW": [-1.91, 0.39, 8.0, 8.8, 9.3], "RPBE": [-0.93, 0.51, 6.8, 7.8, 8.4], "bonds_at_the_saddle": "Zr–N 3.18 Å", "log10_prefactor": 12.2}, {"step": "Zr(N(CH3)2)2(Cp)* → Zr(N(CH3)2)(Cp)* + N(CH3)2*", "rev-vdW-DF2": [-0.84, 0.3, 9.8, 10.4, 10.8], "r²SCAN+rVV10": [-0.92, 0.22, 10.7, 11.2, 11.5], "optB88-vdW": [-0.74, 0.32, 9.6, 10.2, 10.7], "RPBE": [-0.95, 0.0, 13.0, 13.1, 13.1], "bonds_at_the_saddle": "Zr–N 2.90 Å", "log10_prefactor": 13.1}, {"step": "Zr(N(CH3)2)(Cp)* → Zr(Cp)* + N(CH3)2*", "rev-vdW-DF2": [-0.73, 0.3, 9.8, 10.4, 10.8], "r²SCAN+rVV10": [-0.79, 0.28, 9.9, 10.5, 10.9], "optB88-vdW": [-0.68, 0.27, 10.1, 10.6, 11.0], "RPBE": [-0.91, 0.0, 13.0, 13.1, 13.1], "bonds_at_the_saddle": "Zr–N 2.88 Å", "log10_prefactor": 13.0}, {"step": "Zr(Cp)* → Zr(cyclo[CCHCHCHCH])* + H*", "rev-vdW-DF2": [0.34, 1.77, -5.3, -2.3, -0.1], "r²SCAN+rVV10": [0.32, 1.88, -6.6, -3.3, -1.0], "optB88-vdW": [0.43, 1.83, -6.0, -2.9, -0.6], "RPBE": [0.74, 2.05, -8.4, -4.8, -2.3], "bonds_at_the_saddle": "C–H 2.03 Å", "log10_prefactor": 13.2}, {"step": "N(CH3)2* → CH3NCH2* + H*", "times": "3", "rev-vdW-DF2": [0.3, 1.29, 1.1, 3.2, 4.7], "r²SCAN+rVV10": [0.22, 1.4, 0.0, 2.3, 3.9], "optB88-vdW": [0.32, 1.35, 0.4, 2.6, 4.2], "RPBE": [0.37, 1.42, -0.3, 2.0, 3.7], "bonds_at_the_saddle": "C–H 1.78 Å", "log10_prefactor": 14.5}, {"step": "CH3NCH2* → CH3NCH2(g)", "times": "3", "rev-vdW-DF2": [1.79, 1.79, 0.0, 3.1, 5.3], "r²SCAN+rVV10": [1.98, 1.98, -2.1, 1.5, 3.9], "optB88-vdW": [1.78, 1.78, 0.1, 3.3, 5.4], "RPBE": [0.82, 0.82, 10.3, 11.7, 12.6], "log10_prefactor": 18.9}, {"step": "2 H* → H2*", "times": "2", "rev-vdW-DF2": [0.97, 1.3, 0.1, 2.5, 4.1], "r²SCAN+rVV10": [1.15, 1.46, -1.6, 1.0, 2.9], "optB88-vdW": [0.96, 1.33, -0.2, 2.1, 3.8], "RPBE": [0.93, 1.29, 0.2, 2.5, 4.1], "bonds_at_the_saddle": "H–H 1.20 Å", "log10_prefactor": 13.8}, {"step": "H2* → H2(g)", "times": "2", "rev-vdW-DF2": [0.14, 0.14, 13.0, 13.1, 13.1], "r²SCAN+rVV10": [0.17, 0.17, 13.0, 13.1, 13.1], "optB88-vdW": [0.11, 0.11, 13.0, 13.1, 13.1], "RPBE": [-0.06, 0.0, 13.0, 13.1, 13.1], "log10_prefactor": 14.3}]}, {"dose": "SiH3CH3", "sum": "Zr(cyclo[CCHCHCHCH])* + 2 SiH3CH3(g) → ZrSi2(s) + 7/2 C2H4(g) + H2(g)", "steps": [{"step": "Zr(cyclo[CCHCHCHCH])* → Zr* + cyclo[CCHCHCHCH]*", "rev-vdW-DF2": [0.97, 2.36, -11.2, -6.8, -3.8], "r²SCAN+rVV10": [1.06, 2.5, -12.7, -8.1, -4.8], "optB88-vdW": [0.95, 2.29, -10.5, -6.3, -3.3], "RPBE": [1.01, 2.18, -9.3, -5.3, -2.5], "bonds_at_the_saddle": "Zr–C 2.67 Å", "log10_prefactor": 13.9}, {"step": "cyclo[CCHCHCHCH]* → CHCHCHCHC*", "rev-vdW-DF2": [0.36, 0.97, 4.4, 6.0, 7.2], "r²SCAN+rVV10": [0.25, 1.01, 4.0, 5.7, 6.9], "optB88-vdW": [0.32, 0.98, 4.3, 6.0, 7.1], "RPBE": [0.28, 1.07, 3.3, 5.1, 6.5], "bonds_at_the_saddle": "C–C 2.09 Å", "log10_prefactor": 14.6}, {"step": "CHCHCHCHC* → CHCHC* + C2H2*", "rev-vdW-DF2": [-0.56, 0.67, 5.6, 6.8, 7.6], "r²SCAN+rVV10": [-0.6, 0.74, 4.9, 6.1, 7.0], "optB88-vdW": [-0.51, 0.76, 4.7, 6.0, 6.9], "RPBE": [-0.32, 1.0, 2.1, 3.9, 5.1], "bonds_at_the_saddle": "C–C 1.97 Å", "log10_prefactor": 12.7}, {"step": "SiH3CH3(g) → SiH3CH3*", "times": "2", "rev-vdW-DF2": [-0.47, 0.0, 5.1, 5.0, 5.0], "r²SCAN+rVV10": [-0.47, 0.0, 5.1, 5.0, 5.0], "optB88-vdW": [-0.5, 0.0, 5.1, 5.0, 5.0], "RPBE": [0.13, 0.13, 0.7, 1.1, 1.5]}, {"step": "SiH3CH3* → SiH2CH3* + H*", "times": "2", "note": "Its top is the highest of several saddles.", "rev-vdW-DF2": [-1.34, 0.22, 10.1, 10.5, 10.8], "r²SCAN+rVV10": [-1.53, 0.24, 10.0, 10.4, 10.6], "optB88-vdW": [-1.25, 0.27, 9.6, 10.1, 10.4], "RPBE": [-1.2, 0.31, 9.2, 9.7, 10.1], "bonds_at_the_saddle": "Si–H 1.53 Å", "log10_prefactor": 12.5}, {"step": "SiH2CH3* → SiHCH3* + H*", "times": "2", "rev-vdW-DF2": [-0.29, 0.46, 8.9, 9.7, 10.2], "r²SCAN+rVV10": [-0.39, 0.48, 8.8, 9.5, 10.1], "optB88-vdW": [-0.19, 0.57, 7.8, 8.7, 9.4], "RPBE": [-0.26, 0.52, 8.4, 9.2, 9.8], "bonds_at_the_saddle": "Si–H 2.18 Å", "log10_prefactor": 13.7}, {"step": "CHCHC* → CHCC* + H*", "rev-vdW-DF2": [0.22, 1.46, -0.6, 1.8, 3.6], "r²SCAN+rVV10": [0.15, 1.52, -1.3, 1.2, 3.1], "optB88-vdW": [0.23, 1.52, -1.3, 1.3, 3.1], "RPBE": [0.3, 1.57, -1.9, 0.8, 2.7], "bonds_at_the_saddle": "C–H 1.38 Å", "log10_prefactor": 14.6}, {"step": "SiHCH3* → SiCH3* + H*", "times": "2", "rev-vdW-DF2": [-0.42, 0.28, 10.9, 11.4, 11.7], "r²SCAN+rVV10": [-0.46, 0.29, 10.8, 11.3, 11.6], "optB88-vdW": [-0.36, 0.31, 10.6, 11.1, 11.4], "RPBE": [-0.46, 0.27, 11.0, 11.4, 11.7], "bonds_at_the_saddle": "Si–H 2.07 Å", "log10_prefactor": 13.8}, {"step": "CHCC* → CCC* + H*", "rev-vdW-DF2": [0.41, 1.41, -0.7, 1.7, 3.4], "r²SCAN+rVV10": [0.39, 1.49, -1.5, 1.1, 2.9], "optB88-vdW": [0.4, 1.45, -1.1, 1.4, 3.2], "RPBE": [0.48, 1.47, -1.3, 1.2, 3.0], "bonds_at_the_saddle": "C–H 1.51 Å", "log10_prefactor": 14.1}, {"step": "SiCH3* → CH3* + Si*", "times": "2", "rev-vdW-DF2": [-0.2, 1.68, -5.3, -2.2, -0.1], "r²SCAN+rVV10": [-0.25, 1.84, -7.1, -3.7, -1.3], "optB88-vdW": [-0.23, 1.65, -5.0, -2.0, 0.1], "RPBE": [0.02, 1.85, -7.2, -3.8, -1.4], "bonds_at_the_saddle": "C–Si 2.29 Å", "log10_prefactor": 12.5}, {"step": "CCC* → C2* + C*", "rev-vdW-DF2": [-0.04, 1.38, -1.0, 1.5, 3.3], "r²SCAN+rVV10": [-0.2, 1.51, -2.3, 0.4, 2.3], "optB88-vdW": [-0.09, 1.35, -0.6, 1.8, 3.5], "RPBE": [0.04, 1.48, -2.0, 0.7, 2.6], "bonds_at_the_saddle": "C–C 1.91 Å", "log10_prefactor": 13.7}, {"step": "C2H2* → CHC* + H*", "rev-vdW-DF2": [0.2, 0.86, 5.6, 6.9, 7.9], "r²SCAN+rVV10": [0.22, 1.01, 4.0, 5.6, 6.8], "optB88-vdW": [0.19, 0.92, 4.9, 6.4, 7.4], "RPBE": [0.35, 0.99, 4.2, 5.8, 6.9], "bonds_at_the_saddle": "C–H 1.53 Å", "log10_prefactor": 14.5}, {"step": "CH3* → CH2* + H*", "times": "2", "rev-vdW-DF2": [0.31, 1.05, 3.0, 4.7, 5.9], "r²SCAN+rVV10": [0.3, 1.15, 2.0, 3.9, 5.2], "optB88-vdW": [0.3, 1.08, 2.7, 4.5, 5.7], "RPBE": [0.39, 1.14, 2.1, 4.0, 5.3], "bonds_at_the_saddle": "C–H 1.79 Å", "log10_prefactor": 14.0}, {"step": "C2* + H* → CHC*", "rev-vdW-DF2": [0.05, 1.29, -0.3, 2.0, 3.6], "r²SCAN+rVV10": [0.19, 1.46, -2.1, 0.6, 2.4], "optB88-vdW": [0.07, 1.34, -0.8, 1.6, 3.3], "RPBE": [-0.05, 1.27, -0.1, 2.2, 3.8], "bonds_at_the_saddle": "C–H 1.63 Å", "log10_prefactor": 13.4}, {"step": "CHC* → CH* + C*", "times": "2", "rev-vdW-DF2": [-0.7, 1.15, 1.4, 3.5, 4.9], "r²SCAN+rVV10": [-0.84, 1.3, -0.1, 2.2, 3.8], "optB88-vdW": [-0.69, 1.14, 1.5, 3.5, 5.0], "RPBE": [-0.7, 1.21, 0.8, 2.9, 4.5], "bonds_at_the_saddle": "C–C 2.25 Å", "log10_prefactor": 13.6}, {"step": "C* + H* → CH*", "times": "3", "rev-vdW-DF2": [-0.1, 1.52, -2.8, 0.0, 2.0], "r²SCAN+rVV10": [-0.07, 1.66, -4.2, -1.2, 1.0], "optB88-vdW": [-0.06, 1.54, -3.0, -0.1, 1.8], "RPBE": [-0.19, 1.47, -2.2, 0.5, 2.4], "bonds_at_the_saddle": "C–H 1.68 Å", "log10_prefactor": 13.4}, {"step": "CH* + H* → CH2*", "times": "5", "rev-vdW-DF2": [0.38, 1.14, 1.2, 3.3, 4.8], "r²SCAN+rVV10": [0.44, 1.33, -0.8, 1.6, 3.4], "optB88-vdW": [0.32, 1.15, 1.1, 3.2, 4.7], "RPBE": [0.29, 1.17, 0.9, 3.0, 4.5], "bonds_at_the_saddle": "C–H 1.63 Å", "log10_prefactor": 13.3}, {"step": "2 CH2* → C2H4*", "times": "7/2", "rev-vdW-DF2": [0.09, 0.79, 3.7, 5.2, 6.3], "r²SCAN+rVV10": [0.14, 0.91, 2.4, 4.1, 5.3], "optB88-vdW": [0.16, 0.86, 2.9, 4.5, 5.7], "RPBE": [0.08, 0.9, 2.5, 4.2, 5.4], "bonds_at_the_saddle": "C–C 2.06 Å", "log10_prefactor": 12.1}, {"step": "C2H4* → C2H4(g)", "times": "7/2", "rev-vdW-DF2": [1.25, 1.25, 4.0, 6.3, 7.8], "r²SCAN+rVV10": [1.45, 1.45, 1.9, 4.5, 6.3], "optB88-vdW": [1.18, 1.18, 4.9, 7.0, 8.4], "RPBE": [0.53, 0.53, 11.8, 12.7, 13.1], "log10_prefactor": 17.3}, {"step": "2 H* → H2*", "values": "as above"}, {"step": "H2* → H2(g)", "values": "as above"}, {"step": "Zr* → Zr(s)", "reaction_energy_eV": {"rev-vdW-DF2": 0.42, "r²SCAN+rVV10": 0.54, "optB88-vdW": 0.37, "RPBE": 0.44}}, {"step": "1/2 Zr(s) + Si* → 1/2 ZrSi2(s)", "times": "2", "reaction_energy_eV": {"rev-vdW-DF2": -0.78, "r²SCAN+rVV10": -0.8, "optB88-vdW": -0.73, "RPBE": -0.72}}]}]}, "competing_reactions": {"fastest_steps_of_each_reactant_and_ligand": {"Zr(N(CH3)2)3(Cp)*": [{"step": "Zr(N(CH3)2)3(Cp)* → Zr(N(CH3)2)3Cp(g)", "rev-vdW-DF2": [1.37, 1.37, 7.1, 9.4, 11.0], "r²SCAN+rVV10": [1.52, 1.52, 5.5, 8.1, 9.9], "optB88-vdW": [1.5, 1.5, 5.7, 8.3, 10.1], "RPBE": [-0.45, 0.0, 13.0, 13.1, 13.1], "log10_prefactor": 21.4}, {"step": "Zr(N(CH3)2)3(Cp)* → Zr(N(CH3)2)2(Cp)* + N(CH3)2*", "values": "as above"}, {"step": "Zr(N(CH3)2)3(Cp)* → Zr(cyclo[CCHCHCHCH])(N(CH3)2)3* + H*", "rev-vdW-DF2": [-1.14, 0.52, 6.6, 7.4, 7.9], "r²SCAN+rVV10": [-1.29, 0.52, 6.6, 7.3, 7.9], "optB88-vdW": [-1.01, 0.64, 5.3, 6.3, 7.0], "RPBE": [-0.36, 1.09, 0.6, 2.4, 3.6], "bonds_at_the_saddle": "C–H 1.48 Å", "log10_prefactor": 11.9}], "SiH3CH3*": [{"step": "SiH3CH3* → SiH3CH3(g)", "rev-vdW-DF2": [0.47, 0.47, 11.1, 11.7, 12.2], "r²SCAN+rVV10": [0.47, 0.47, 11.0, 11.7, 12.2], "optB88-vdW": [0.5, 0.5, 10.7, 11.5, 12.0], "RPBE": [-0.13, 0.0, 13.0, 13.1, 13.1], "log10_prefactor": 15.9}, {"step": "SiH3CH3* → SiH2CH3* + H*", "values": "as above"}, {"step": "SiH3CH3* → SiH3* + CH3*", "rev-vdW-DF2": [-1.28, 1.01, 1.0, 2.8, 4.1], "r²SCAN+rVV10": [-1.48, 1.05, 0.6, 2.5, 3.8], "optB88-vdW": [-1.18, 1.11, -0.1, 1.9, 3.3], "RPBE": [-1.02, 1.09, 0.1, 2.1, 3.5], "bonds_at_the_saddle": "C–Si 2.24 Å", "log10_prefactor": 11.7}], "N(CH3)2*": [{"step": "N(CH3)2* → CH3NCH2* + H*", "values": "as above"}], "(Cp)*": [{"step": "(Cp)* → cyclo[CCHCHCHCH]* + H*", "rev-vdW-DF2": [-0.56, 1.07, 3.6, 5.3, 6.5], "r²SCAN+rVV10": [-0.57, 1.17, 2.5, 4.4, 5.7], "optB88-vdW": [-0.52, 1.09, 3.3, 5.1, 6.3], "RPBE": [-0.41, 0.96, 4.7, 6.2, 7.3], "bonds_at_the_saddle": "C–H 1.67 Å", "log10_prefactor": 14.7}]}, "the_precursor_alone": {"about": "One dose and purge of the precursor on the clean face at 400 °C, in rev-vdW-DF2's simulation.", "gases_given_off_less_taken_up_per_nm2": {"H2(g)": 3.0, "Zr(N(CH3)2)3Cp(g)": -0.36, "CH3NCH2(g)": 0.15, "HCN(g)": 0.0089}, "left_on_each_nm2": {"Si*": 5.0, "C*": 1.4, "N*": 0.92, "Zr(cyclo[CCHCHCHCH])*": 0.32, "CCC*": 0.16}, "one_of_its_routes": "Zr(N(CH3)2)3Cp(g) → Zr(cyclo[CCHCHCHCH])* + 3 CH3NCH2(g) + 2 H2(g)", "steps": [{"step": "Zr(N(CH3)2)3Cp(g) → Zr(N(CH3)2)3(Cp)*", "values": "as above"}, {"step": "Zr(N(CH3)2)3(Cp)* → Zr(N(CH3)2)2(Cp)* + N(CH3)2*", "values": "as above"}, {"step": "Zr(N(CH3)2)2(Cp)* → Zr(N(CH3)2)(Cp)* + N(CH3)2*", "values": "as above"}, {"step": "Zr(N(CH3)2)(Cp)* → Zr(Cp)* + N(CH3)2*", "values": "as above"}, {"step": "Zr(Cp)* → Zr(cyclo[CCHCHCHCH])* + H*", "values": "as above"}, {"step": "N(CH3)2* → CH3NCH2* + H*", "times": "3", "values": "as above"}, {"step": "CH3NCH2* → CH3NCH2(g)", "times": "3", "values": "as above"}, {"step": "2 H* → H2*", "times": "2", "values": "as above"}, {"step": "H2* → H2(g)", "times": "2", "values": "as above"}]}, "by_thermodynamics": {"about": "Each reactant's most favourable overall reaction by itself or with the film, whatever its rate, among the calculated solids and this network's gases, by rev-vdW-DF2's free energy at 300 °C.", "Zr(N(CH3)2)3Cp": {"reaction": "9 ZrSi2(s) + Zr(N(CH3)2)3Cp(g) → 7 ZrSi(s) + 11 SiC(s) + 3 ZrN(s) + 23/2 H2(g)", "electronic energy, and free energy at 200, 300 and 400 °C with each gas at 1 bar, in eV": {"rev-vdW-DF2": [-8.22, -15.51, -16.51, -17.52], "r²SCAN+rVV10": [-9.4, -16.69, -17.68, -18.7], "optB88-vdW": [-9.44, -16.73, -17.73, -18.74], "RPBE": [-3.82, -11.11, -12.1, -13.12]}, "agreement": "The functionals agree on the sign at 300 °C, where they differ by up to 5.63 eV, or 35% of its mean size."}, "SiH3CH3": {"reaction": "SiH3CH3(g) → SiC(s) + 3 H2(g)", "electronic energy, and free energy at 200, 300 and 400 °C with each gas at 1 bar, in eV": {"rev-vdW-DF2": [-0.01, -1.2, -1.38, -1.57], "r²SCAN+rVV10": [0.08, -1.11, -1.29, -1.48], "optB88-vdW": [0.03, -1.17, -1.35, -1.53], "RPBE": [0.6, -0.59, -0.77, -0.96]}, "agreement": "The functionals agree on the sign at 300 °C, where they differ by up to 0.61 eV, or 51% of its mean size."}}, "decomposition_in_the_gas": {"method": "Single points in Gaussian bases in our DFT code, on PBE0-D3(BJ) structures, for the single steps that a search with the learned potential OrbMol-v2 found likeliest. Saddles have transition-state theory's rates, and bonds that break without one a ceiling, from rejoining at every collision. The rates are for 10 Pa of the vapour in 100 Pa of N2, and are forward ones alone, so less is lost where the products rejoin. Surfaces, chains and routes of several steps aren't counted, and can be far faster. Against 5 measured rates of silanes' and aluminium alkyls' eliminations at high pressure, the rates were off by a mean factor of 18.1 in ωB97M-V, 19.8 in PBE0-D3(BJ) and 86.0 in r²SCAN-D4. As free-energy barriers, in ωB97M-V, 8 differences between them of over 0.2 eV (0.68 on average) were 29% off, and 100% had the right sign. So ωB97M-V missed our pass mark (tenfold, with differences under 50% off and 85% right in sign). No transition metal's rate was checked, nor the slowing at low pressure. These rates aren't in the simulation.", "Zr(N(CH3)2)3Cp": {"fastest_at_400_°C": "Zr(N(CH3)2)3Cp → Zr(CH3NCH2)(N(CH3)2)Cp + HN(CH3)2", "log10 of the calculated channels' forward rate per second at 200, 300 and 400 °C": {"ωB97M-V": [-3.5, 0.3, 2.1], "PBE0-D3(BJ)": [-3.2, 0.6, 3.2], "r²SCAN-D4": [-3.8, 0.2, 3.0], "ωB97M(2)": [-3.7, 0.2, 2.3]}}, "SiH3CH3": {"fastest_at_400_°C": "SiH3CH3 → SiHCH3 + H2", "doubts": ["This molecule is one of the check's. At 915 °C and high pressure, ωB97M-V's rate for single molecules is 1.8 times too slow."], "log10 of the calculated channels' forward rate per second at 200, 300 and 400 °C": {"ωB97M-V": [-14.1, -9.2, -5.7], "PBE0-D3(BJ)": [-12.9, -8.2, -4.9], "r²SCAN-D4": [-12.6, -7.9, -4.7], "ωB97M(2)": [-15.1, -10.0, -6.4], "CCSD(T)": [-14.6, -9.5, -6.0]}}}}, "simulated_growth": {"about": "Simulated every 25 °C. Growth is the metal's atoms a nm² in the last cycle, and counts from 0.15. It's unlimited, as in chemical vapour deposition, if it's over 30 or if a dose of the precursor by itself still deposits over a quarter as much after 200 to 1,900 s of it, on the shared steps, which lack any traps or routes that this cycle's add. That deposit may then still be changing, by tenfold or more. What one reactant deposits otherwise is named at about that share, and etching is a net loss of the metal. Such rates assume an endless supply of gas. Self-limited growth needn't be saturated, since the cycle may clear the residues that stop a reactant by itself. A window is where growth is self-limited, the metal's share of the deposit is within 9 at.% of the film's, the precursor doesn't go on depositing with its residues, and no foreign solid is named. One is named only if it's favoured at the end of every dose (in unlimited growth, of the precursor's), among the elements and the incomplete set of compounds, nearly all binary, that were calculated. The face also has to hold over one atom a nm² of each of its foreign elements, even if only in whole ligands, so a solid may be favoured within a window too. Of several, the one that gains most for each of its atoms is named, though another may be more stable. All four functionals put every checked deposition from a halide, a carbonyl or RuO4 too far uphill, by about half of its enthalpy's mean size, so a lack of growth, or etching, may be false even where they agree.", "doubt": "The precursor's carbon has no sink in the model's main runs, so any that stays shuts the face, and limits the growth by assumption. A lack of deposition by the precursor alone, or a window's upper end, is therefore no sign that it's stable. In the other limit, if its carbon can also become graphite with no barrier, which may be too easy, the precursor alone still stops up to 650 °C in rev-vdW-DF2. Other residues, or fragments that don't reach bare C, can still shut the face, so that is no sign of stability either.", "rev-vdW-DF2": {"outcomes": {"50 to 125 °C": "no growth of ZrSi2, with solid ZrN favoured", "150 to 175 °C": "no growth of ZrSi2, with solid SiC favoured", "200 to 225 °C": "no growth of ZrSi2, with solid Si3N4 favoured", "250 to 475 °C": "no growth of ZrSi2, with solid C favoured", "500 to 650 °C": "no growth of ZrSi2, with solid SiC favoured"}, "°C": [100, 150, 200, 250, 300, 350, 400], "Zr in a cycle": [0, 0, 0, 0, 0, 0, 0], "Si in a cycle": [0, 0, 0, 0, 0, 0, 0], "Zr from the precursor alone, with no sink for its carbon": [0, 0, 0, 0, 0, 0, 0], "Zr from the precursor alone, if its residues can form solids, and its carbon graphite, with no barrier": [0, 0, 0, 0, 0, 0, 0], "C left in broken ligands by its first dose": [4.0, 7.3, 6.1, 3.3, 3.4, 3.2, 3.5], "at_400_°C_where_the_cycles_give_no_growth": {"left_on_each_nm2": {"Si*": 12, "CCC*": 4.7, "SiCH3*": 1.7, "N*": 0.89}, "most_limiting_step": "None was confirmed. Making Zr(cyclo[CCHCHCHCH])* → Zr* + cyclo[CCHCHCHCH]* ten times faster both ways raises the growth a few cycles later from 0.00084 to 0.0066, the most of 19 tried that pile up no residue, but that gain fades. Over the last 20 of 200 more cycles the mean growth is 1.1e-05 with that haste, and 0.00044 without. No other step was followed so long."}}, "r²SCAN+rVV10": {"outcomes": {"50 to 150 °C": "no growth of ZrSi2, with solid Si3N4 favoured", "175 to 225 °C": "no growth of ZrSi2, with solid SiC favoured", "250 to 275 °C": "no growth of ZrSi2, with solid C favoured", "300 to 375 °C": "no growth of ZrSi2, with solid SiC favoured", "400 to 525 °C": "no growth of ZrSi2, with solid C favoured", "550 to 650 °C": "no growth of ZrSi2, with solid SiC favoured"}, "°C": [100, 150, 200, 250, 300, 350, 400], "Zr in a cycle": [0, 0, 0, 0, 0, 0, 0], "Si in a cycle": [0, 0, 0, 0, 0, 0, 0], "Zr from the precursor alone, with no sink for its carbon": [0, 0, 0, 0, 0, 0, 0], "Zr from the precursor alone, if its residues can form solids, and its carbon graphite, with no barrier": [0, 0, 0, 0, 0, 0, 0], "C left in broken ligands by its first dose": [3.7, 8.0, 8.7, 7.5, 5.0, 2.7, 3.3], "at_400_°C_where_the_cycles_give_no_growth": {"left_on_each_nm2": {"Si*": 10, "CCC*": 3.9, "SiCH3*": 2.5, "N*": 1.1}, "most_limiting_step": "The face is still slowly filling with C, of which the doses remove less than they bring."}}, "optB88-vdW": {"outcomes": {"50 to 125 °C": "no growth of ZrSi2, with solid ZrN favoured", "150 to 300 °C": "no growth of ZrSi2, with solid SiC favoured", "325 to 475 °C": "no growth of ZrSi2, with solid C favoured", "500 to 650 °C": "no growth of ZrSi2, with solid SiC favoured"}, "°C": [100, 150, 200, 250, 300, 350, 400], "Zr in a cycle": [0, 0, 0, 0, 0, 0, 0], "Si in a cycle": [0, 0.019, 0, 0, 0, 0, 0.0057], "Zr from the precursor alone, with no sink for its carbon": [0, 0, 0, 0, 0, 0, 0], "Zr from the precursor alone, if its residues can form solids, and its carbon graphite, with no barrier": [0, 0, 0, 0, 0, 0, 0.0054], "still_changing_in_the_last_cycle": "150 °C", "C left in broken ligands by its first dose": [4.9, 8.3, 7.7, 4.9, 2.7, 3.5, 4.1], "at_400_°C_where_the_cycles_give_no_growth": {"left_on_each_nm2": {"Si*": 10, "CCC*": 4.3, "SiCH3*": 2.6, "N*": 1.0}, "most_limiting_step": "None was confirmed. Making Zr(cyclo[CCHCHCHCH])* → Zr* + cyclo[CCHCHCHCH]* ten times faster both ways raises the growth a few cycles later from 0.0026 to 0.014, the most of 16 tried that pile up no residue, but that gain fades. Over the last 20 of 200 more cycles the mean growth is 4e-10 with that haste, and 0.00047 without. No other step was followed so long."}}, "RPBE": {"outcomes": {"50 to 250 °C": "no growth of ZrSi2", "275 to 300 °C": "no growth of ZrSi2, with solid SiC favoured", "325 to 500 °C": "no growth of ZrSi2, with solid C favoured", "525 to 650 °C": "no growth of ZrSi2, with solid SiC favoured"}, "°C": [100, 150, 200, 250, 300, 350, 400], "Zr in a cycle": [0, 0, 0, 0, 0, 0, 0], "Si in a cycle": [0, 0, 0, 0.007, 0.018, 0.032, 0], "Zr from the precursor alone, with no sink for its carbon": [0, 0, 0, 0, 0, 0, 0], "Zr from the precursor alone, if its residues can form solids, and its carbon graphite, with no barrier": [0, 0, 0, 0, 0, 0, 0], "still_changing_in_the_last_cycle": "350 to 375 °C", "C left in broken ligands by its first dose": [0, 0, 0, 0, 0, 0, 0], "at_400_°C_where_the_cycles_give_no_growth": {"left_on_each_nm2": {"Si*": 7.4, "CCC*": 1.2, "C*": 0.98, "SiCH3*": 0.19}}}, "rev-vdW-DF2, if every adsorbate crowds every other": {"50 to 125 °C": "no growth of ZrSi2, with solid SiC favoured", "150 °C": "no growth of ZrSi2, with solid ZrN favoured", "175 °C": "no growth of ZrSi2, with solid SiC favoured", "200 to 375 °C": "no growth of ZrSi2, with solid C favoured", "400 °C": "no growth of ZrSi2, with solid SiC favoured", "425 °C": "no growth of ZrSi2, with solid C favoured", "450 to 650 °C": "no growth of ZrSi2"}}, "one_simulated_cycle": {"about": "Cycle 100 of rev-vdW-DF2's simulation at 400 °C, on each nm². Only the largest amounts are given.", "doses": [{"dose": "Zr(N(CH3)2)3Cp", "gases_given_off_less_taken_up": {}, "left_after_its_purge": {"Si*": 12, "CCC*": 4.7, "SiCH3*": 1.7, "N*": 0.89, "Zr(cyclo[CCHCHCHCH])*": 0.24, "cyclo[CCCHCHCH]*": 0.081}, "change_in_solids": {}}, {"dose": "SiH3CH3", "gases_given_off_less_taken_up": {}, "left_after_its_purge": {"Si*": 12, "CCC*": 4.7, "SiCH3*": 1.7, "N*": 0.89, "Zr(cyclo[CCHCHCHCH])*": 0.24, "cyclo[CCCHCHCH]*": 0.081}, "change_in_solids": {}}]}, "simulated_window_up_to_400_°C": {"rev-vdW-DF2": "none", "r²SCAN+rVV10": "none", "optB88-vdW": "none", "RPBE": "none", "agreement": "No functional has one.", "rev-vdW-DF2, if every adsorbate crowds every other": "none"}}